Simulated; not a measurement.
{"property": "capture of carriers at a defect's level", "host": "monoclinic HfO₂", "formula": "HfO2", "space_group": "P2_1/c", "defect": "Ti on a site of Hf next to an interstitial O", "symbol": "Ti_Hf–O_i", "level": "(+2/+1)", "method": "Every value is calculated by DFT, and not measured, in our plane-wave PAW DFT code. Each is under its method's name: the screened hybrid HSE06; DD-r²SCAN, which is r²SCAN with a share of 1/ε∞ = 0.22 of unscreened exact exchange; the middle-range hybrid HISS; or plain r²SCAN, whose gap is too narrow. The cell has 144 sites, on r²SCAN's lattice, with one mean-value k-point and smooth cutoffs centred on 510 eV (HSE06 and HISS) and 540 eV (DD-r²SCAN and r²SCAN). Each charge's start came from a search of many sites, shapes and spins in r²SCAN and HSE06, on an earlier build. HSE06 relaxed those starts. To find two states that a downhill path joins, one charge's structure is then given the other charge and relaxed. Each method relaxed both states at those spins, and followed each along the line through the minima, with closed shells kept unpolarised. Lower electronic states were searched for at both minima's structures, and not at the other points. The points take a looser SCF tolerance than the default, which moved a test's energy by under 0.2 meV. Where the carrier leaves its orbital on the defect, the difference of the two curves is extended as a straight line. Levels have Kumagai and Oba's correction (Phys. Rev. B 89, 195205), and count from that method's own band edges. The ions beyond the cell are added, as a second vibration that a point charge displaces, to the relaxation energies, Huang–Rhys factors, light, barriers and cross-sections. Cross-sections follow Alkauskas, Yan and Van de Walle (Phys. Rev. B 90, 075202), on each method's anharmonic curves. All take HSE06's electron–phonon coupling with the bands within 26 meV of the edge, uncorrected for the cell's charge, and a point charge's Sommerfeld factor at HSE06's harmonic mean mass. That analysis is by our own code. There is no spin–orbit coupling, dispersion term, vibrational entropy or narrowing of the gap by vibrations.", "lab_check": {"result": "This kind missed most of the marks that were set before it was compared with measurements. Only its levels passed. The figures are HSE06's, mostly for Si, Ge and GaN, and no gate oxide or silicon nitride was checked.", "levels": "Passed in HSE06 and DD-r²SCAN, and missed in the other two. 55 of 57 were found, and missed by 0.13 eV on average (10% of the gap), and by up to 0.67. DD-r²SCAN's missed by 0.13, HISS's by 0.18 and r²SCAN's by 0.28. Differences within a host missed by 0.14 eV, which is 90% of their mean size, though those over 0.2 eV had the right sign in 93% of pairs. The only three in oxides (Ga₂O₃ and ZnO) were all about 0.4 eV too shallow (34 to 71% of their depth). HSE06's gaps of GaN and AlN are 8% too narrow, and the other hybrids' 5 to 16% too wide. Oxides' gaps may be further off.", "relaxation_energies": "Missed. 20 were too large by 0.17 eV on average (53% of the measured mean), as an offset and not a factor, and the other hybrids' were larger still. In GaN about 0.07 eV of that comes from how the measured ones are defined. Changes within a host were good to 28%, and those over 0.1 eV had the right sign in 96% of pairs. Ten phonon energies were 37% too low, largely as they leave out the ions beyond the cell.", "light": "Missed. All 16 energies were too low, by 0.45 eV on average (17%; DD-r²SCAN's missed by 12% and HISS's by 11%) and by up to 1.3 in ZnO, though changes over 0.2 eV within a host all had the right sign. Ten widths in GaN were within 11% on average, but their order was unreliable.", "cross_sections": "Missed badly. 30 of 44 got a value. The 16 that release under three times their relaxation energy were off by a median factor of 10, and by up to 10⁵. The other 14 were off by a median factor of about 6,000, and by up to 10¹⁰ or more, nearly all too low, as were all 7 at attractive centres.", "barriers": "Missed. The cross-sections' own had a value for only 11, which missed by 0.02 eV on average, or as much as their size. Of the 16 classical barriers on the curves, 8 were under 0.1 eV, and the rest were 0.12 to 2.3 eV. So a high barrier or a small cross-section here doesn't show that the real capture is slow."}, "known_error": "A random sample, of 69 levels of 25 defects, was repeated in HSE06 in a cell about twice as large, at one k-point. In gaps over 2 eV the levels moved by 0.3% of the gap on average, the relaxation energies by 1.5% of their mean and the barriers by 5% of theirs. In narrower gaps those were 1.3%, 7% and 27%, the last mostly in a few cases. Cross-sections typically moved under twofold, but at worst by over 10⁵ (in Ge). By the later, fuller set of those repeats, about one in nine distances between the minima, and one in seven Huang–Rhys factors, moved by 10% or more. Searching 26 crossings in all coordinates changed their barriers by about 20% of their mean, and lowered 5 by over 0.1 eV. In a small cell, VASP's HSE06 repeated 172 sums of the two relaxation energies to 0.3% of their mean in the wider gaps, and to 0.5% in the narrower. In one more it ended in another electronic state, and was 55% higher. A barrier that rests on an extended curve is rough. Searching 61 defects again, with three times the random moves, found a lower state at 7 of their 183 stable charges (4%).", "definitions": "Q is the mass-weighted distance along the straight line from the higher charge's minimum (x = 0) to the lower's (x = 1). A charge's relaxation energy is its energy at the other's structure above its own minimum. Its phonon energy is from the cell's curvature along Q about that minimum, and its Huang–Rhys factor counts the phonons in its relaxation. A barrier on the curves is the least classical energy at which the two states meet, with the carrier at its band's edge. Tunnelling or a crossing off the line can make a real activation energy far lower, and a repulsive centre's field adds to it. Marcus's is (released − λ)²/4λ, for the mean relaxation energy λ, where the two are within twofold. A capture is inverted if it releases more than the final charge's relaxation energy. Light's energies are vertical ones, between the level and that band's edge. They're given where they lie in the gap and both charges keep the carrier on the defect, and don't show that it glows. A width is at half height, for a Gaussian. It takes one vibration along the line for all those in the cell, and so is narrower than they would give wherever soft and stiff ones both take part. A cross-section is for direct capture by many phonons alone, into one final structure, and is the coefficient over √(3kT/m), with the density-of-states mass. It leaves out capture through excited or hydrogen-like states, other vibrations, Auger capture and light, so a real one can be far larger. The carrier is taken to be in its band, though many oxides trap holes by themselves. A host's atom between the sites, with an empty site beside it, has sometimes just swung aside by about 1 Å, with its bonds whole. A small v is a vacancy.", "notes_with_values_in_HSE06_unless_they_name_another_method": ["In this host HSE06 traps a hole with no defect, about 0.11 eV from its band's edge. So a defect binds one only by as much as its level is deeper than that.", "Some of these results are doubtful; see the notes after them."], "band_gap_eV": {"HSE06": 5.72, "DD-r²SCAN": 6.58, "HISS": 6.58, "r²SCAN": 4.59}, "level_above_valence_band_eV": {"HSE06": 2.98, "DD-r²SCAN": 3.28, "HISS": 3.11, "r²SCAN": 0.19}, "distance_between_the_minima_u½Å": {"HSE06": 1.66, "DD-r²SCAN": 1.67, "HISS": 1.71, "r²SCAN": 4.06}, "longest_move_of_an_atom_Å": {"HSE06": 0.12, "DD-r²SCAN": 0.12, "HISS": 0.13, "r²SCAN": 0.47}, "part_of_each_relaxation_energy_from_ions_beyond_the_cell_eV": 0.28, "states": [{"charge": 2, "net_spin_μB": 0, "structure_in_HSE06": "One Ti lies 0.34 Å from a 7-fold site of Hf, with 8 O at 1.90 to 2.23 Å. One O lies between the sites, with 2 O at 1.42 to 1.43 Å, 1 Ti at 2.22 Å and 1 Hf at 2.70 Å. Those two atoms are 2.22 Å apart.", "relaxation_is_a_rough_one_from_an_extended_curve_in": "r²SCAN", "relaxation_energy_eV": {"HSE06": 1.01, "DD-r²SCAN": 1.05, "HISS": 1.13, "r²SCAN": 1.07}, "phonon_energy_meV": {"HSE06": 49, "DD-r²SCAN": 50, "HISS": 52, "r²SCAN": 42}, "Huang_Rhys_factor": {"HSE06": 18.0, "DD-r²SCAN": 19.0, "HISS": 20.0, "r²SCAN": 22.0}}, {"charge": 1, "net_spin_μB": 1, "structure_in_HSE06": "One Ti lies on a 7-fold site of Hf, with 8 O at 2.04 to 2.27 Å. One O lies between the sites, with 2 O at 1.42 to 1.43 Å, 1 Ti at 2.27 Å and 1 Hf at 2.61 Å. Those two atoms are 2.27 Å apart.", "relaxation_energy_eV": {"HSE06": 1.02, "DD-r²SCAN": 1.06, "HISS": 1.15, "r²SCAN": 3.04}, "phonon_energy_meV": {"HSE06": 46, "DD-r²SCAN": 47, "HISS": 48, "r²SCAN": 32}, "Huang_Rhys_factor": {"HSE06": 19.0, "DD-r²SCAN": 20.0, "HISS": 21.0, "r²SCAN": 89.0}}], "electron_capture": {"reaction": "Ti_Hf–O_i(+2) + e⁻ → Ti_Hf–O_i(+1)", "centre": "attractive", "energy_released_eV": {"HSE06": 2.74, "DD-r²SCAN": 3.3, "HISS": 3.46, "r²SCAN": 4.4}, "barrier_rests_on_an_extended_curve_in": "DD-r²SCAN, HISS and r²SCAN", "barrier_on_the_curves_eV": {"r²SCAN": "0.2 to 1.2, by where the extension begins"}, "Marcus's_barrier_eV": {"HSE06": 0.74, "DD-r²SCAN": 1.2, "HISS": 1.18}, "emitted_light_eV": {"HSE06": 1.72, "DD-r²SCAN": 2.24, "HISS": 2.31, "r²SCAN": 1.36}, "its_width_at_0_K_eV": {"HSE06": 0.57, "DD-r²SCAN": 0.58, "HISS": 0.61}, "absorbed_light_that_frees_the_carrier_eV": {"HSE06": 3.75, "DD-r²SCAN": 4.35, "HISS": 4.59}, "doubts_on_the_cross_section": "An attractive centre often captures much faster through its hydrogen-like states.", "direct_multiphonon_cross_section_at_300_K_cm²": {"HSE06": 2.4e-20, "DD-r²SCAN": 1.1e-23, "HISS": 2e-23}, "its_range_among_the_hybrids_in_decades": 3.3, "in_HSE06": {"coupling_eV_per_u½Å": 0.019, "coupling_taken_at": "Ti_Hf–O_i(+1)", "Sommerfeld_factor_at_300_K": 21.0, "coefficient_at_300_K_cm³_per_s": 2.3e-13, "cross_section_cm²": {"150 K": 1e-20, "450 K": 1.2e-19}, "its_activation_energy_near_300_K_eV": 0.08}}, "hole_capture": {"reaction": "Ti_Hf–O_i(+1) + h⁺ → Ti_Hf–O_i(+2)", "centre": "repulsive", "energy_released_eV": {"HSE06": 2.98, "DD-r²SCAN": 3.28, "HISS": 3.11, "r²SCAN": 0.19}, "Marcus's_barrier_eV": {"HSE06": 0.95, "DD-r²SCAN": 1.17, "HISS": 0.85}, "emitted_light_eV": {"HSE06": 1.97, "DD-r²SCAN": 2.23, "HISS": 1.98}, "its_width_at_0_K_eV": {"HSE06": 0.56, "DD-r²SCAN": 0.57, "HISS": 0.59}, "absorbed_light_that_frees_the_carrier_eV": {"HSE06": 3.99, "DD-r²SCAN": 4.34, "HISS": 4.26, "r²SCAN": 3.23}, "direct_multiphonon_cross_section_at_300_K_cm²": {"HSE06": "under 1e-24", "DD-r²SCAN": "under 1e-24", "HISS": "under 1e-24"}, "in_HSE06": {"coupling_eV_per_u½Å": 0.004, "coupling_taken_at": "Ti_Hf–O_i(+2)", "Sommerfeld_factor_at_300_K": 0.0014}}, "agreement_between_methods": {"the_level_lies": {"in the gap's upper half": "HSE06", "in the gap's lower half": "DD-r²SCAN, HISS and r²SCAN"}, "the_lower_barrier_on_the_curves_is": {"the electron's": "HSE06", "neither, within 0.05 eV or both too high": "DD-r²SCAN", "the hole's": "HISS"}, "the_electron's_capture_is": {"inverted": "HSE06, DD-r²SCAN, HISS and r²SCAN"}, "the_hole's_capture_is": {"inverted": "HSE06, DD-r²SCAN and HISS", "not inverted": "r²SCAN"}, "range_of_λ_among_the_hybrids_as_percent_of_its_mean": 12}, "atoms_in_HSE06": {"orbital_that_takes_the_carrier": "By Löwdin's projections at x = 0.5 and one k-point, which can make like atoms differ, it has 82% on Ti1 (mostly d), and 0% on the half of the atoms that is furthest from the defect.", "bonds_and_near_distances_that_change_most_Å_from_+2_to_+1": ["O4–Ti1 1.897 → 2.037", "O5–Ti1 1.933 → 2.056", "O6–Ti1 2.017 → 2.123", "O6–Hf3 2.333 → 2.233", "Hf1–O1 2.703 → 2.609", "O4–Hf2 2.328 → 2.249"], "columns": "atom | place at x = 0, in Å from the defect's middle | move to x = 1, in Å | moments at x = 0 and 1, in μB | Bader charges likewise", "nearest_atoms": ["O1 | -0.95 0.03 0.56 | -0.10 -0.02 0.03 | 0.00 0.02 | -0.13 -0.15", "Ti1 | 0.95 -0.03 -0.56 | -0.06 0.02 0.00 | 0.00 0.85 | 2.41 2.09", "O2 | -0.65 1.35 0.15 | -0.03 -0.03 0.04 | 0.00 0.01 | -0.68 -0.70", "O3 | -0.97 -0.85 -0.56 | -0.07 -0.01 0.02 | 0.00 0.01 | -0.69 -0.71", "O6 | 1.34 -1.40 0.86 | -0.01 -0.05 0.07 | 0.00 0.01 | -1.35 -1.39", "O7 | -0.01 0.63 -2.26 | -0.02 0.01 -0.06 | 0.00 0.00 | -1.31 -1.34", "O8 | 1.68 1.06 1.10 | 0.03 0.02 0.05 | 0.00 0.01 | -1.37 -1.40", "O9 | -0.99 0.76 2.90 | 0.00 0.00 0.01 | 0.00 0.00 | -1.34 -1.34", "O10 | -1.55 -1.96 1.90 | -0.02 -0.03 0.02 | 0.00 0.00 | -1.34 -1.35", "Hf1 | -2.68 -0.39 2.60 | 0.00 0.00 -0.01 | 0.00 0.00 | 2.79 2.78", "O11 | -3.36 1.10 1.18 | -0.02 0.01 0.01 | 0.00 0.00 | -1.40 -1.40", "Hf2 | 1.06 2.19 -3.07 | 0.02 -0.01 0.00 | 0.00 0.01 | 2.78 2.77", "Hf3 | 0.20 -2.99 2.14 | 0.01 0.01 0.00 | 0.00 0.00 | 2.77 2.77"]}, "curves_in_HSE06": {"columns": "x | Q in u½Å | the cell's energy in eV above its own minimum, of Ti_Hf–O_i(+2) | of Ti_Hf–O_i(+1). Brackets mark a point that the curve leaves out, as one charge's electrons are changing their state there or before it, and a dash one that wasn't obtained.", "points": ["-1.67 | -2.77 | 2.622 | –", "-1.26 | -2.08 | 1.419 | (3.796)", "-0.85 | -1.40 | 0.616 | 2.589", "-0.43 | -0.71 | 0.151 | 1.522", "0.00 | 0.00 | 0.000 | 0.732", "0.25 | 0.41 | 0.048 | 0.407", "0.50 | 0.83 | 0.189 | 0.179", "0.75 | 1.24 | 0.416 | 0.044", "1.00 | 1.66 | 0.725 | 0.000", "1.44 | 2.39 | 1.462 | 0.135", "1.94 | 3.22 | 2.551 | 0.592", "2.46 | 4.07 | 3.959 | 1.393", "3.01 | 4.99 | 5.742 | 2.594"]}, "host_crystal": {"primitive_cell_Å": ["5.1136 0.0000 -0.0068", "0.0000 5.1816 0.0000", "-0.8647 0.0000 5.2237"], "supercell_matrix": [[-1, 2, -1], [1, 2, 1], [2, -1, -1]], "nearest_image_Å": 12.4, "means_over_directions_in_r²SCAN": {"optical_permittivity": 4.55, "static_permittivity": 17.6, "mean_longitudinal_optical_phonon_meV": 83}, "masses_of_one_band_and_valley_in_HSE06": {"electron": {"density_of_states": 1.6, "harmonic_mean": 1.3}, "hole": {"density_of_states": 3.1, "harmonic_mean": 2.7}}}, "notes_on_the_results": {"notes_with_values_in_HSE06_unless_they_name_another_method": ["This Ti_Hf–O_i(+1) lies 1.96 eV above the lowest that was found at that charge, and so is metastable. The level between the two charges' lowest states is at 1.02 eV from the valence band's edge.", "In r²SCAN an atom ended over 0.25 Å from its start, so the values are for another structure than HSE06's.", "In r²SCAN the carrier changes its orbital on the defect between the minima. The curves keep to one orbital, so barriers beyond that change are less sure."]}, "run_times": ["HSE06 relaxation and search for lower electronic states in our DFT code, 4 runs (145 atoms): 29 to 70 s each on one H100.", "HSE06 in our DFT code: both charges' relaxations, the points of both curves, and the searches for lower electronic states (145 atoms): 290 s on one H100.", "HSE06 relaxation of the perfect supercell, and band edges in the primitive cell, in our DFT code (144 atoms): 19 s on one H200.", "HSE06 electron–phonon couplings with the band edges in our DFT code (145 atoms): 177 s on one H100.", "DD-r²SCAN in our DFT code: both charges' relaxations, the points of both curves, and the searches for lower electronic states (145 atoms): 339 s on one H100.", "DD-r²SCAN relaxation of the perfect supercell, and band edges in the primitive cell, in our DFT code (144 atoms): 17 s on one H200.", "HISS in our DFT code: both charges' relaxations, the points of both curves, and the searches for lower electronic states (145 atoms): 378 s on one H100.", "HISS relaxation of the perfect supercell, and band edges in the primitive cell, in our DFT code (144 atoms): 49 s on one H200.", "r²SCAN in our DFT code: both charges' relaxations, the points of both curves, and the searches for lower electronic states (145 atoms): 1,615 s on 32 vCPUs (AMD EPYC 9755).", "r²SCAN relaxation of the perfect supercell, and band edges in the primitive cell, in our DFT code (144 atoms): 20 s on 32 vCPUs (AMD EPYC)."]}